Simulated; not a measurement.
{"formula": "Pb2(SO4)F2", "space_group": "C2/c", "property": "point defect", "of": {"defect": "interstitial F"}, "method": {"name": "HSE06 supercell at one k-point, with the atoms held where r²SCAN left them after a search in PBEsol, and corrected for its size", "program": "VASP 6.6.1, with our DFT code for the band gap and the permittivities, and pydefect 0.10.1 for the correction", "known_error": "This sort of defect wasn't checked systematically, but donors' levels deeper than 0.1 eV were 0.3 eV from measured ones on average, and anion vacancies' 0.5 eV; it binds localised holes less deeply than our study in r²SCAN, by up to 2 eV in the widest gaps."}, "notes": ["Charges from +1 to −1 were calculated, in a supercell of 54 atoms whose images lie 9.6 Å apart. There, at one mean-value k-point, away from Γ, VASP relaxed nine defect structures with PBEsol, and then, with r²SCAN, the best at each charge that the defect held. A relaxation stops, often at its first step in the second functional, once it is predicted to gain under 4 meV more in the first or 8 meV in the second, and that gain is counted. One that runs out of steps may have up to 50 meV left. The size correction (after Kumagai and Oba) uses a static permittivity of 20 to 40 by axis.", "Only its likeliest places were calculated, so a lower one may have been missed. Only the nearest neighbours are listed, so longer bonds may be left out.", "In such a compound of Pb, HSE06's gap may be too wide as well as too narrow, and the levels' depths err with it.", "The remaining notes are on the crystal's structure and ground state.", "The gap in r²SCAN is typically 20 to 30% too narrow, by our tests.", "With spin–orbit coupling a gap in r²SCAN is usually too narrow, so it needn't be nearer the real one than the gap without."], "caution": "Some of these results are doubtful; see the notes after them.", "structure": {"cell": {"a": 14.317, "b": 4.434, "c": 8.643, "beta": 107.91}, "sites": [["Pb", "8f", 0.155, -0.0118, 0.0765], ["S", "4e", 0, 0.5463, 0.25], ["O", "8f", -0.0054, 0.2562, 0.6077], ["O", "8f", 0.0899, 0.3609, 0.2874], ["F", "8f", 0.2471, 0.4677, 0.1209]], "relaxed_in": "r²SCAN", "starting_structure": "a measured one from the Crystallography Open Database"}, "values": {"host_band_gap_eV": 5.05, "stable_charges": [0, -1], "further_charges_may_be_stable": true, "transition_levels": [{"charges": "0/-1", "above_valence_band_eV": null, "below_conduction_band_eV": null}]}, "ground_state": {"method": "r²SCAN", "program": "our DFT code", "energy_above_hull_meV_per_atom": 0, "magnetic_order": "none"}, "notes_on_the_results": {"notes": ["VASP then ran HSE06 on two of the defect's structures and on the perfect cell, with the atoms held. Those are the states that were stable in r²SCAN or might become so, and the hybrid hasn't tested any other charge. The valence-band top is the perfect cell's highest level, moved by r²SCAN's step from its k-point to the true top, and the gap of 5.1 eV is HSE06's by our DFT code. These values leave out spin–orbit coupling, which narrows the ground state's gap by 0.52 eV.", "As the Fermi level rises through the gap, the defect's charge goes from 0 to −1. (0/−1) isn't settled: at a charge of 0, the study in r²SCAN, with self-interaction taken out, traps its hole, and the hybrid binds it less than that study does, and by under 0.6 eV if at all, on a structure from that study. It isn't known whether the defect can turn positive.", "Counting from the valence-band top, the study from r²SCAN's energies, in the same gap, has (0/−1) at 0.93 eV. That study's energy at a charge of 0 isn't plain r²SCAN's, whose self-interaction tends to spread a carrier. The trapped hole's energy is taken from its orbital, as calculated in the same structure without that carrier.", "At a charge of −1, it has 3 F at 2.35 to 2.66 Å, 3 Pb at 2.37 to 2.40 Å, 3 O at 2.50 to 2.74 Å and 1 S at 2.71 Å, and one F atom has moved 0.8 Å away from it.", "With self-interaction taken out, the study in r²SCAN traps a hole 0.93 eV from the valence-band top, at a charge of 0. Methods can differ by half an eV or more on such a carrier, even on one structure.", "These further numbers aren't settled. A state at a charge of 0 isn't counted, since a carrier is bound less than in r²SCAN with its self-interaction taken out. If it is counted, then by HSE06's own states, at 0 and −1, (0/−1) lies 0.04 eV above the valence-band top.", "No starting structure put a second hole into the first one's distortion, so a state with two may lie lower than any here, which would deepen its level or add one."]}, "run_times": {"this_property": ["Our DFT code, r²SCAN single point (18 atoms, 36 k-points): 10 s on 4 vCPUs (AMD EPYC).", "Our DFT code, r²SCAN single point (18 atoms, 144 k-points): 8 s on 16 vCPUs (AMD EPYC).", "Our DFT code, HSE06 single point with band energies (18 atoms, 30 k-points, bands at 3 k-points): 94 s on 16 vCPUs (AMD EPYC).", "Our DFT code, r²SCAN single point with band energies (18 atoms, 80 k-points, bands at 4 k-points): 16 s on 4 vCPUs (AMD EPYC).", "Our DFT code, r²SCAN DFPT Γ-point phonons, permittivity and Born charges with their ground state (18 atoms, 36 k-points, further k-points of its own for the field's response): 27 s on 16 vCPUs (AMD EPYC).", "pydefect, finite-size charge corrections, 17 runs: 1 to 3 s each on 4 vCPUs (AMD EPYC), summing to 35 s.", "Its runs, timed or not, include those on the perfect crystal, and the semilocal search for the defect's structures."]}}